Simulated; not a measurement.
{"formula": "YPtSb", "space_group": "F-43m", "property": "point defect", "of": {"defect": "C on Sb's site"}, "method": {"name": "r²SCAN supercell at one k-point, searched from several starting structures in PBEsol, corrected for its size, and set against HSE06's band edges", "program": "VASP 6.6.1, with our DFT code for the band edges and the permittivity, and pydefect 0.10.1 for the correction", "known_error": "Twenty-four acceptors' levels were 0.26 eV from measured ones on average, and mostly too deep; formation energies were 0.5 eV off for Schottky and Frenkel pairs, nearly all in halides, and a like calculation of neutral oxygen vacancies was 0.8 eV off."}, "notes": ["This method can miss carriers that trap themselves on low-spin Co in its oxides, so it may miss one on Pt here, and a shallow level may in truth be deep.", "Only the nearest neighbours are listed, so longer bonds may be left out.", "The remaining notes are on the crystal's structure and ground state.", "The ground state's two gaps alone don't show whether spin–orbit coupling has inverted the bands.", "With spin–orbit coupling a gap in r²SCAN is usually too narrow, unless the bands are inverted, so it needn't be nearer the real one than the gap without."], "caution": "Some of these results are doubtful; see the notes after them.", "structure": {"cell": {"a": 6.585}, "sites": [["Y", "4a", 0, 0, 0], ["Pt", "4c", 0.25, 0.25, 0.25], ["Sb", "4b", 0.5, 0.5, 0.5]], "relaxed_in": "r²SCAN", "starting_structure": "a measured one from the Crystallography Open Database"}, "values": {"host_band_gap_eV": 0.79, "stable_charges": [0, -1], "transition_levels": [{"charges": "0/-1", "above_valence_band_eV": 0.01, "below_conduction_band_eV": 0.78, "kind": "shallow acceptor"}], "formation_energy_with_fermi_level_at_valence_band_top_eV": {"0": 4.93, "-1": 4.95}, "formation_energy_with_fermi_level_in_mid_gap_eV": 4.55, "growth_for_these_energies": {"favours_the_defect": "most", "chemical_potentials_from_elements_at_0_K_eV": {"C": 0.0, "Sb": -1.37}, "in_equilibrium_with": ["elemental C", "solid YPt from the Materials Project"]}}, "ground_state": {"method": "r²SCAN", "program": "our DFT code", "energy_above_hull_meV_per_atom": 0, "magnetic_order": "none"}, "notes_on_the_results": {"notes": ["Charges from +3 to −1 were calculated, in a supercell of 48 atoms whose images lie 11.4 Å apart. There, at one mean-value k-point, away from Γ, VASP relaxed 13 defect structures with PBEsol, and then, with r²SCAN, the best at each charge that the defect held. A relaxation stops, often at its first step in the second functional, once it is predicted to gain under 4 meV more in the first or 8 meV in the second, and that gain is counted. One that runs out of steps may have up to 50 meV left. The size correction (after Kumagai and Oba) uses a static permittivity of 19.3. Across a direct gap of only 0.46 eV that permittivity may be too large, and so the correction too small.", "Aligned by the mean electrostatic potential, HSE06's valence-band top lies 0.14 eV below r²SCAN's, and its conduction-band bottom 0.20 eV above r²SCAN's, whose gap is 0.44 eV with the supercell's settings. These values leave out spin–orbit coupling, which narrows the ground state's gap by 0.21 eV. Unless it is said below, a deep level stays put while those edges move, so its depth changes by that edge's shift.", "The level (0/−1) is shallow: no deeper state of its hole was found by a search that began in PBEsol, and a hydrogen-like model with a calculated band mass of 0.32 free-electron masses binds it by roughly 0.012 eV.", "At a charge of −1, it has 4 Pt at 2.89 to 2.95 Å and 6 Y at 3.10 to 3.16 Å, where Sb had 4 Pt at 2.85 Å and 6 Y at 3.29 Å.", "With the Fermi level at the valence-band top, the formation energy is 6.41 eV at a charge of +3, 5.72 eV at +2 and 5.37 eV at +1. By these runs those charges are never stable, and in a larger cell the defect may not keep them.", "The remaining notes are on the crystal's structure and ground state.", "Without spin–orbit coupling, a narrow gap in r²SCAN of a compound of Sb, Te, Hg or Tl can be too wide as well as too narrow."]}, "run_times": {"this_property": ["Our DFT code, r²SCAN single point (3 atoms, 5×5×5 k-mesh): 6 s on 4 vCPUs (AMD EPYC).", "Our DFT code, HSE06 single point (3 atoms, 6×6×6 k-mesh): 9 s on 16 vCPUs (AMD EPYC).", "Our DFT code, r²SCAN single point with band energies (3 atoms, 7×7×7 k-mesh, bands at 4 k-points): 5 s on 4 vCPUs (AMD EPYC).", "Our DFT code, r²SCAN DFPT Γ-point phonons, permittivity and Born charges with their ground state (3 atoms, 8×8×8 k-mesh, further k-points of its own for the field's response): 38 s on 4 vCPUs (AMD EPYC).", "pydefect, finite-size charge corrections, 14 runs: 1 to 3 s each on 4 vCPUs (AMD EPYC), summing to 29 s.", "Its runs, timed or not, include those on the perfect crystal, and any on an element, but not those behind its hull of competing phases."]}}